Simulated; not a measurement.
{"formula": "Ba4AlBi8", "space_group": "Pmm2", "property": "electric field gradients and quadrupole couplings", "method": {"name": "r²SCAN+rVV10", "program": "dft", "known_error": "In our tests on 74 crystals, 83 quadrupole couplings of various elements lay typically 10% from the measured ones, and within 25% four times in five, though small ones can be far off."}, "notes": ["The gradients are for atoms at rest. Vzz is the tensor's principal value of largest size. A coupling is the size of eQVzz/h, for the isotope's tabulated quadrupole moment Q (Stone, IAEA, INDC(NDS)-0833, 2021, and for Bi arXiv:2503.19488). A site's number counts its element's sites in the structure's order. The gradients are calculated with harder PAW data than usual, which can change the gradients at elements other than Bi by about a tenth.", "Spin–orbit coupling is left out, which can move the gradients at and beside Bi. In our tests it moved some heavy elements' by next to nothing, and Bi's in Bi₂Se₃ by over half."], "caution": "Some of these results are doubtful; see the notes after them.", "structure": {"cell": {"a": 4.783, "b": 5.146, "c": 18.741}, "sites": [["Ba", "1a", 0, 0, 0], ["Ba", "1b", 0, 0.5, 0.4829], ["Ba", "1c", 0.5, 0, 0.1981], ["Ba", "1d", 0.5, 0.5, 0.6952], ["Al", "1a", 0, 0, 0.7729], ["Bi", "1a", 0, 0, 0.3492], ["Bi", "1a", 0, 0, 0.6241], ["Bi", "1b", 0, 0.5, 0.1584], ["Bi", "1b", 0, 0.5, 0.851], ["Bi", "1c", 0.5, 0, 0.5049], ["Bi", "1c", 0.5, 0, 0.8526], ["Bi", "1d", 0.5, 0.5, 0.0483], ["Bi", "1d", 0.5, 0.5, 0.3343]], "relaxed_in": "r²SCAN+rVV10", "starting_structure": "a calculated one from the Alexandria database"}, "values": {"sites": {"Ba1": {"Vzz_1e21_V_per_m2": -2.53, "asymmetry": 0.83, "isotope": "137Ba", "quadrupole_coupling_size_MHz": 14.4, "highest_NQR_line_MHz": 7.99}, "Ba2": {"Vzz_1e21_V_per_m2": 3.23, "asymmetry": 0.28, "isotope": "137Ba", "quadrupole_coupling_size_MHz": 18.5, "highest_NQR_line_MHz": 9.35}, "Ba3": {"Vzz_1e21_V_per_m2": -1.48, "asymmetry": 0.07, "isotope": "137Ba", "quadrupole_coupling_size_MHz": 8.46, "highest_NQR_line_MHz": 4.23}, "Ba4": {"Vzz_1e21_V_per_m2": -2.45, "asymmetry": 0.74, "isotope": "137Ba", "quadrupole_coupling_size_MHz": 14.0, "highest_NQR_line_MHz": 7.59}, "Al": {"Vzz_1e21_V_per_m2": 0.77, "asymmetry": 0.74, "isotope": "27Al", "quadrupole_coupling_size_MHz": 2.73, "highest_NQR_line_MHz": 0.754}, "Bi1": {"Vzz_1e21_V_per_m2": -59.8, "asymmetry": 0.1, "Vzz_axis": "along c", "isotope": "209Bi", "quadrupole_coupling_size_MHz": 610, "highest_NQR_line_MHz": 102}, "Bi2": {"Vzz_1e21_V_per_m2": -64.6, "asymmetry": 0.24, "Vzz_axis": "along b", "isotope": "209Bi", "quadrupole_coupling_size_MHz": 660, "highest_NQR_line_MHz": 109}, "Bi3": {"Vzz_1e21_V_per_m2": -111, "asymmetry": 0.06, "Vzz_axis": "along b", "isotope": "209Bi", "quadrupole_coupling_size_MHz": 1128, "highest_NQR_line_MHz": 188}, "Bi4": {"Vzz_1e21_V_per_m2": -56.7, "asymmetry": 0.1, "Vzz_axis": "along c", "isotope": "209Bi", "quadrupole_coupling_size_MHz": 579, "highest_NQR_line_MHz": 96.4}, "Bi5": {"Vzz_1e21_V_per_m2": -120, "asymmetry": 0.8, "Vzz_axis": "along b", "isotope": "209Bi", "quadrupole_coupling_size_MHz": 1223, "highest_NQR_line_MHz": 193}, "Bi6": {"Vzz_1e21_V_per_m2": -56.3, "asymmetry": 0.54, "Vzz_axis": "along c", "isotope": "209Bi", "quadrupole_coupling_size_MHz": 575, "highest_NQR_line_MHz": 93.5}, "Bi7": {"Vzz_1e21_V_per_m2": -85.1, "asymmetry": 0.08, "Vzz_axis": "along b", "isotope": "209Bi", "quadrupole_coupling_size_MHz": 868, "highest_NQR_line_MHz": 145}, "Bi8": {"Vzz_1e21_V_per_m2": -71.9, "asymmetry": 0.0, "Vzz_axis": "along c", "isotope": "209Bi", "quadrupole_coupling_size_MHz": 734, "highest_NQR_line_MHz": 122}}}, "ground_state": {"method": "r²SCAN+rVV10", "program": "dft", "energy_above_hull_meV_per_atom": 61, "magnetic_order": "none"}, "notes_on_the_results": {"notes": ["By Löwdin's projections, Bi3's p orbital along the axis of Vzz holds 1.40 electrons, and the two across it 0.94 each on average; Bi5's p orbital along the axis of Vzz holds 1.40 electrons, and the two across it 0.91 each on average; Bi7's p orbital along the axis of Vzz holds 1.40 electrons, and the two across it 1.02 each on average. These counts move charge from anions to cations, so they compare only between sites with like neighbours, and to about 0.03 electron. In our tests such counts followed large changes of a gradient, but not always those of about 10%.", "At Ba1, Ba2, Ba3, Ba4 and Al, a coarser mesh of k-points may change the gradient by up to a quarter, or by 0.04 × 10²¹ V/m² where it is small.", "Where the asymmetry is near 1, Vzz's sign and axis say little."]}, "run_times": {"this_property": ["r²SCAN+rVV10 single point with electric field gradients, 2 runs (13 atoms, 800 eV cutoff): 91 s (196 k-points) and 2.3 min (462 k-points) on 16 vCPUs (AMD EPYC).", "r²SCAN+rVV10 single point (13 atoms, 196 k-points): 49 s on 16 vCPUs (AMD EPYC).", "Together these used 74 vCPU-minutes."]}}